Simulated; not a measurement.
{"formula": "LaTa3O9", "space_group": "Pnma", "property": "elastic stiffness", "method": {"name": "r²SCAN, from the stresses under strains of about 1% with the atoms relaxed, at 0 K", "program": "dft", "known_error": "In our tests of r²SCAN on semiconductors and insulators without moments, the bulk modulus was typically 6% from the measured one (167 crystals), and the shear modulus 4%, mostly too high (57)."}, "notes": ["The constants are the independent ones, in Voigt's notation, with x along a and y in the plane of a and b.", "The first three moduli are a polycrystal's, as Hill's means of Reuss's and Voigt's bounds, and they give the sound speeds and the Debye temperature. The hydrostatic bulk modulus is a single crystal's, in the limit of zero pressure. The minimum conductivity is Cahill's estimate of what vibrations alone would carry in the same solid fully disordered, at high temperature, and isn't the crystal's.", "An elastically stable crystal can still have unstable vibrations.", "The values leave out spin–orbit coupling.", "The remaining notes are on the crystal's structure and ground state.", "In a wide-gap oxide of Ti, V, Nb, Ta, Mo or W, the gap in r²SCAN is typically 0 to 15% below the measured edge of absorption, by our tests."], "structure": {"cell": {"a": 6.589, "b": 7.685, "c": 12.528}, "sites": [["La", "4c", 0.0486, 0.25, 0.5231], ["Ta", "4a", 0, 0, 0], ["Ta", "8d", 0.2188, 0.0022, 0.2836], ["O", "4c", 0.1918, 0.25, 0.3186], ["O", "4c", 0.2938, 0.25, 0.7959], ["O", "4c", 0.4364, 0.25, 0.5204], ["O", "8d", 0.0271, 0.0327, 0.1565], ["O", "8d", 0.0899, 0.017, 0.6657], ["O", "8d", 0.2165, 0.5278, 0.4568]], "relaxed_in": "r²SCAN", "starting_structure": "a measured one from the Crystallography Open Database"}, "values": {"bulk_modulus_GPa": 189, "shear_modulus_GPa": 104, "young_modulus_GPa": 263, "poisson_ratio": 0.27, "elastically_stable": true, "elastic_constants_GPa": {"C11": 346, "C12": 127, "C13": 151, "C22": 442, "C23": 37.7, "C33": 306, "C44": 74.0, "C55": 109, "C66": 99.8}, "density_g_per_cm3": 8.65, "hydrostatic_bulk_modulus_GPa": 186, "bulk_modulus_bounds_GPa": [186, 192], "shear_modulus_bounds_GPa": [98.6, 109], "universal_anisotropy_index": 0.53, "bulk_over_shear_modulus": 1.83, "young_moduli_along_x_y_z_GPa": [245, 395, 240], "linear_compressibilities_along_x_y_z_per_TPa": [1.18, 1.71, 2.47], "longitudinal_sound_speed_km_per_s": 6.15, "transverse_sound_speed_km_per_s": 3.46, "mean_sound_speed_km_per_s": 3.85, "debye_temperature_K": 498, "minimum_lattice_thermal_conductivity_W_per_m_K": 1.4}, "ground_state": {"method": "r²SCAN", "program": "dft", "energy_above_hull_meV_per_atom": 0, "magnetic_order": "none"}, "run_times": {"this_property": ["r²SCAN relaxation in a fixed cell for the elastic constants, 7 runs (52 atoms, 36 k-points): from 21 s (3 steps) to 61 s (6 steps) on 16 vCPUs (AMD EPYC), summing to 5.8 min."]}}